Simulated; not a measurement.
{"formula": "KNaS", "space_group": "Pnma", "property": "band gap", "method": {"name": "HSE06, without phonons or spin–orbit coupling, but for the values that name the coupling", "program": "dft", "known_error": "In our tests on 150 semiconductors to which it gave 1 to 4 eV, HSE06 missed the measured gap by 0.3 eV on average, and was up to about 1 eV too narrow in ionic ones."}, "values": {"band_gap_eV": 3.62, "gap_type": "direct", "valence_top_at": "Γ", "conduction_bottom_at": "Γ", "least_direct_gap_eV": 3.62, "band_gap_with_spin_orbit_eV": 3.61}, "structure": {"cell": {"a": 7.783, "b": 4.632, "c": 8.297}, "sites": [["K", "4c", 0.0121, 0.25, 0.1845], ["Na", "4c", 0.146, 0.25, 0.5757], ["S", "4c", 0.282, 0.25, 0.8953]], "relaxed_in": "r²SCAN", "starting_structure": "a calculated one from the Materials Project"}, "ground_state": {"method": "r²SCAN", "program": "dft", "energy_above_hull_meV_per_atom": 0, "band_gap_eV": 3.22, "magnetic_order": "none"}, "notes_on_the_results": {"notes": ["The gap with spin–orbit coupling is HSE06's, less the 0.01 eV that the coupling takes from the gap in r²SCAN on this structure."]}, "run_times": {"this_property": ["HSE06 single point (12 atoms, 16 k-points): 7 s on 16 vCPUs (AMD EPYC).", "r²SCAN+SOC single point with band energies (12 atoms, 45 k-points, with a search for the band edges over many further k-points): 9 s on 16 vCPUs (AMD EPYC).", "Together these used 4.3 vCPU-minutes.", "Of these, the runs added for a study of the band edges with spin–orbit coupling (methods run: r²SCAN+SOC) used 2.4 vCPU-minutes.", "A calculation may also rest on runs that weren't added for it."]}}